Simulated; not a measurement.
{"formula": "Ag4InF8", "space_group": "R-3m", "property": "orbital make-up of the electronic states", "method": {"name": "r²SCAN, with Löwdin's projections of the states", "program": "our DFT code", "known_error": "In our tests on 61 crystals, our DFT code and VASP agreed within 0.05 eV on a centre and 1 point on a share nine times in ten, but another choice of orbitals often changes a share by 10 to 60% of itself, and typically moves a centre by 0.1 eV, or by 0.3 for an early metal's d and 0.7 for a metal's p."}, "notes": ["Our DFT code projects the states on free atoms' orbitals, made orthogonal by Löwdin's method, and our own script averages over energy, so counts and shares are approximate.", "A shell's centre is the mean energy of the middle 80% of its filled states, over all its element's atoms, and its marks are the means around their 10% and 90% points. Its count includes its share of the bonds, so a formally empty shell has one too.", "What a shell has below the lowest energy that is counted, as in the 2s bands of N, O and F, is left out, so its count can be short.", "Energies are from the Fermi level, and states are counted down to −12 eV, or −17 for In 5s. A shell may have gaps between its marks, so its centre is a mean and needn't be a level. Weight in a distant band can pull a mark far out, and the centre too.", "Densities of states are of both spins, and are converged to about 5%, except beside narrow peaks and in dips. Those at the Fermi level are averaged over about 0.1 eV, so beside a steep edge they take in its tail.", "The rest of the states lies in shells that aren't named, such as most elements' outer s, or in no orbital, as between the atoms. Most metals' empty p shells aren't projected on, so their neighbours' counts and shares take in part of that weight.", "These states are calculated without spin–orbit coupling, which would split In 5p.", "The remaining notes are on the crystal's structure and ground state.", "Without a U, r²SCAN can turn an insulating oxide or halide with moments into a metal.", "r²SCAN can give a metal moments that are too large, or that the real one lacks, and can choose the wrong order."], "caution": "The crystal's structure or ground state is in some doubt; see the notes after the results.", "values": {"filled_shells": {"Ag 4d": {"electrons_per_atom": 9.8, "centre_eV": -2.1, "lower_mark_eV": -4.4, "upper_mark_eV": -0.8}, "In 5s": {"electrons_per_atom": 0.4, "centre_eV": -6.56, "lower_mark_eV": -6.7, "upper_mark_eV": -4.9}, "In 5p": {"electrons_per_atom": 0.5, "centre_eV": -5.02, "lower_mark_eV": -5.4, "upper_mark_eV": -2.3}, "F 2p": {"electrons_per_atom": 5.6, "centre_eV": -4.14, "lower_mark_eV": -5.5, "upper_mark_eV": -2.0}}, "states_at_the_fermi_level_per_eV_per_atom": 0.43, "mean_states_per_eV_per_atom_in_ranges_from_the_fermi_level": {"−1.5 to 0 eV": 0.57, "−0.3 to 0 eV": 0.27, "0 to 0.3 eV": 0.25, "0 to 1.5 eV": 0.055}, "shares_at_the_fermi_level_percent": {"Ag 4d": 65, "F 2p": 32, "the rest": 3}, "states_at_the_fermi_level_per_eV_per_atom_of_its_element": {"Ag 4d": 0.92, "In 5s": 0.001, "In 5p": 0.004, "F 2p": 0.23}}, "structure": {"cell": {"a": 6.762, "c": 16.941}, "sites": [["Ag", "3a", 0, 0, 0], ["Ag", "9e", 0.5, 0, 0], ["In", "3b", 0, 0, 0.5], ["F", "6c", 0, 0, 0.2765], ["F", "18h", 0.1447, 0.8553, 0.5737]], "relaxed_in": "r²SCAN", "starting_structure": "a calculated one from the Alexandria database"}, "ground_state": {"method": "r²SCAN", "program": "our DFT code", "energy_above_hull_meV_per_atom": 127, "magnetic_order": "ferromagnetic", "kind_of_order_is_decided_in_this_method": false}, "notes_on_the_results": {"notes": ["Within 1.5 eV of the Fermi level the density of states, per eV and atom and averaged over about 0.1 eV, is highest (1.42) at −1.00 eV. It stays above half of that from −1.18 to −0.78 eV. Unaveraged, it is under 0.002, as in a gap or a very light band, from about +0.17 to +1.17 eV.", "The remaining notes are on the crystal's structure and ground state.", "The magnetic order is undecided, since the lowest states are too close to rank with confidence.", "The ground state's Fermi level lies about 0.2 eV below a gap of about 1.0 eV, with 1 hole between them for every 13 atoms."]}, "run_times": {"this_property": ["Our DFT code, r²SCAN single point with density of states (13 atoms, 7×7×7 k-mesh, 12×12×12 k-mesh for the density of states, spin-polarised): 45 s on 16 vCPUs (AMD EPYC)."]}}